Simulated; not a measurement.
{"formula": "Ti4Ga3", "space_group": "P6/mmm", "property": "electric field gradients and quadrupole couplings", "method": {"name": "r²SCAN", "program": "dft", "known_error": "In our tests on 74 crystals, 83 quadrupole couplings of various elements lay typically 10% from the measured ones, and within 25% four times in five, though small ones can be far off."}, "notes": ["The gradients are for atoms at rest. Vzz is the tensor's principal value of largest size. A coupling is the size of eQVzz/h, for the isotope's tabulated quadrupole moment Q (Stone, IAEA, INDC(NDS)-0833, 2021). A site's number counts its element's sites in the structure's order."], "caution": "Some of these results are doubtful; see the notes after them.", "structure": {"cell": {"a": 5.088, "c": 4.859}, "sites": [["Ti", "2c", "1/3", "2/3", 0], ["Ti", "2e", 0, 0, 0.233], ["Ga", "3g", 0.5, 0, 0.5]], "relaxed_in": "r²SCAN", "starting_structure": "a guess, made by putting other elements into a known structure and scaling its cell"}, "values": {"sites": {"Ti1": {"Vzz_1e21_V_per_m2": 2.44, "asymmetry": 0.0, "isotope": "49Ti", "quadrupole_coupling_size_MHz": 14.6, "highest_NQR_line_MHz": 3.13}, "Ti2": {"Vzz_1e21_V_per_m2": 5.85, "asymmetry": 0.0, "isotope": "49Ti", "quadrupole_coupling_size_MHz": 34.9, "highest_NQR_line_MHz": 7.49}, "Ga": {"Vzz_1e21_V_per_m2": -6.74, "asymmetry": 0.69, "Vzz_axis": "along c", "isotope": "69Ga", "quadrupole_coupling_size_MHz": 27.9, "highest_NQR_line_MHz": 15.0}}}, "ground_state": {"method": "r²SCAN", "program": "dft", "energy_above_hull_meV_per_atom": 31, "magnetic_order": "none"}, "notes_on_the_results": {"notes": ["By Löwdin's projections, Ga's p orbital along the axis of Vzz holds 1.06 electrons, and the two across it 0.79 each on average. These counts move charge from anions to cations, so they compare only between sites with like neighbours, and to about 0.03 electron. In our tests such counts followed large changes of a gradient, but not always those of about 10%.", "At Ti1 and Ti2, a coarser mesh of k-points may change the gradient by up to a quarter, or by 0.04 × 10²¹ V/m² where it is small."]}, "run_times": {"this_property": ["r²SCAN single point with electric field gradients (7 atoms, 4,352 k-points): 12 s on 16 vCPUs (AMD EPYC).", "r²SCAN single point with electric field gradients (7 atoms, 13×13×13 k-mesh): 21 s on 4 vCPUs (AMD EPYC).", "r²SCAN single point (7 atoms, 10×10×10 k-mesh): 16 s on 4 vCPUs (AMD EPYC).", "Together these used 5.7 vCPU-minutes."]}}